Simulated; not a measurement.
{"formula": "CaLaCu2", "space_group": "Fm-3m", "property": "optical response and colour of a metal", "method": {"name": "r²SCAN", "program": "dft", "known_error": "In our tests on 21 metals, its reflectance near 633 nm missed the measured one by 4 percentage points in the median, but by 19 to 28 in copper, TiN and AuAl₂, and in an earlier test by 38 in VN."}, "notes": ["The spectrum is that of independent particles, without local fields or spin–orbit coupling. The free electrons' damping isn't calculated, but taken as 0.1 eV. The transitions between bands are smeared by 0.1 eV, and their lifetimes, which would smooth peaks and dips, are left out.", "A reflectance is a flat surface's at normal incidence, and the colour is that of its mirror reflection in daylight. They and ε are means over polarisations. The film is free-standing and has that mean ε, and the sunlight is AM1.5G. The sphere is far smaller than the wavelength, and a value for a range is a mean over photon energy. The dip is the lowest clear local minimum from 390 to 750 nm, and its place is only rough.", "r²SCAN puts the filled d bands of Cu too high, so any transitions from them begin too low, in a true metal by some tenths of an eV. r²SCAN misplaces the f levels of La, so the transitions from or to them are unreliable.", "The lowest plasmon is taken as the first energy at which ε₁ rises through zero with an ε₂ under 2, or under 5 if that zero is sharp. The strongest peak of energy loss can lie far higher. Over 8 eV ε₁ often grazes zero, so the plasmon can be many eV wide, and another zero could have counted. Its energy hasn't been tested against measurement."], "caution": "The crystal's structure or ground state is in some doubt; see the notes after the results.", "structure": {"cell": {"a": 7.168}, "sites": [["Ca", "4a", 0, 0, 0], ["La", "4b", 0.5, 0.5, 0.5], ["Cu", "8c", 0.25, 0.25, 0.25]], "relaxed_in": "r²SCAN", "starting_structure": "a calculated one from the Alexandria database"}, "values": {"unscreened_plasma_energy_of_free_electrons_eV": 4.38, "lowest_plasmon_eV": 9.98, "interband_onset_eV": null, "reflectance_percent": {"450 nm": 45, "550 nm": 46, "633 nm": 36, "650 nm": 39}, "permittivity_at_633_nm": {"ε1": 0.6, "ε2": 7.6}, "dip_in_reflectance": {"wavelength_nm": 610, "reflectance_percent": 34}, "interband_ε2": {"0.5 eV": 57, "0.75 eV": 54, "1 eV": 24, "1.25 eV": 13, "1.5 eV": 9.1, "2 eV": 7.6, "3 eV": 8.3, "5 eV": 9.8}, "colour_CIELAB": {"L*": 73, "a*": -13, "b*": -3, "C*": 14}, "sunlight_absorbed_by_an_opaque_piece_percent": 41, "daylight_through_a_10_nm_film_percent": 35, "absorption_of_a_small_sphere_in_water_um2_per_um3": {"400 to 700 nm": 25, "700 to 1350 nm": 9.7}, "mean_interband_ε2_from_800_to_2500_nm": 30}, "ground_state": {"method": "r²SCAN", "program": "dft", "energy_above_hull_meV_per_atom": 50, "magnetic_order": "none"}, "notes_on_the_results": {"notes": ["The mean ε₁ first rises through zero at 1.93 eV, but with an ε₂ of 7.6 that is too damped to count as a plasmon. The lowest zero that is sharp, or has little loss, is the plasmon at 9.98 eV.", "Up to 8 eV, the mean ε₂ of the transitions between bands has local peaks of 65 at 0.6 eV, 17 at 2.4 eV and 10 at 4.9 eV. It is already over 1 at 0.3 eV, the lowest energy that is looked at, so no onset is given. A clear window, in which it stays under 1 just above the plasmon, is looked for only where the plasmon lies under 5 eV.", "Between 0.5 and 5 eV, a small sphere of it in water absorbs with its most prominent peak at 3.60 eV, where its cross-section for each volume is 52 μm² per μm³ and ε is −0.58 + 5.9i. The sphere's plasmon needs ε₁ near −3.5 and a small ε₂.", "The remaining notes are on the crystal's structure and ground state.", "Another structure of this formula, one built by analogy with a form of LaEuCu₂, in space group P2_1/m, lies 46 meV per atom below the crystal."]}, "run_times": {"this_property": ["r²SCAN single point with independent-particle optics (4 atoms, 9×9×9 k-mesh, 74 bands, k·p interpolation between the k-points): 31 s on 4 vCPUs (Intel Xeon)."]}}